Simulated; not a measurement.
{"formula": "TmMn12", "space_group": "I-4m2", "property": "magnetic ground state among collinear orders", "method": {"name": "r²SCAN", "program": "our DFT code", "known_error": "On metals of V to Ni other than oxides and halides in our tests, it told rightly whether a magnet has a net moment or is an antiferromagnet in 82 of 96, made strong magnets' net moments 14% too large on average, and gave moments to 13 of 22 that have no magnetic order. Its competing phases and elements may have used any of our builds. Put on one zero, their energies agreed within 0.13 meV per atom in nine of ten, but about one magnetic run in fifty ended in another state."}, "notes": ["The moments are spins alone, and a site's is that within a sphere whose radius is about 0.4 of its atom's shortest bond.", "A label such as Mn1 counts that element's sites, in the structure's order.", "Tm is calculated as trivalent, with its 4f electrons held in the core, so their moment and levels are left out. Its PAW file is pslibrary's, regenerated with an added f projector that was set by agreement with VASP.", "r²SCAN can give a metal moments that are too large, or that the real one lacks, and can choose the wrong order.", "r²SCAN's large moments on Mn made several metals' volumes over 5% too large in our tests."], "caution": "Some of these results are doubtful; see the notes after them.", "structure": {"cell": {"a": 9.02, "c": 5.023}, "sites": [["Tm", "2a", 0, 0, 0], ["Mn", "8h", 0.2465, 0.7465, 0.25], ["Mn", "8i", 0.222, 0, 0.5274], ["Mn", "8i", 0.3513, 0, 0.0354]], "relaxed_in": "r²SCAN", "starting_structure": "a calculated one from the Materials Project"}, "values": {"magnetic_order_without_4f_moments": "antiferromagnetic", "kind_of_order_is_decided_in_this_method": false, "net_moment_without_4f_moments_μB_per_formula_unit": 0.0, "site_moments_without_4f_moments_μB": {"Mn1": [3.41, -3.41], "Mn3": [3.77, -3.77], "Mn2": [3.64, -3.64]}, "list_of_orders": [{"order": "spins opposed in none of the Mn1–Mn1 pairs at 2.54 Å, all of the Mn1–Mn2 pairs at 2.57 Å, all of the Mn3–Mn3 pairs at 2.59 Å, none of the Mn2–Mn2 pairs at 2.75 Å and none of the Mn1–Mn1 pairs at 4.42 Å", "energy_meV_per_magnetic_atom": -30}, {"order": "spins opposed in none of the Mn1–Mn1 pairs at 2.54 Å, all of the Mn1–Mn2 pairs at 2.57 Å, half of the Mn3–Mn3 pairs at 2.59 Å, none of the Mn2–Mn2 pairs at 2.75 Å and none of the Mn1–Mn1 pairs at 4.42 Å", "energy_meV_per_magnetic_atom": -20}, {"order": "spins opposed in all of the Mn1–Mn1 pairs at 2.54 Å, half of the Mn1–Mn2 pairs at 2.57 Å, all of the Mn3–Mn3 pairs at 2.59 Å, all of the Mn2–Mn2 pairs at 2.75 Å and half of the Mn1–Mn1 pairs at 4.42 Å", "energy_meV_per_magnetic_atom": -18.6}, {"order": "the ground state's order (spins opposed in all of the Mn1–Mn1 pairs at 2.54 Å, half of the Mn1–Mn2 pairs at 2.57 Å, none of the Mn3–Mn3 pairs at 2.59 Å, all of the Mn2–Mn2 pairs at 2.75 Å and none of the Mn1–Mn1 pairs at 4.42 Å)", "energy_meV_per_magnetic_atom": -12.8}, {"order": "spins opposed in none of the Mn1–Mn1 pairs at 2.54 Å, all of the Mn1–Mn2 pairs at 2.57 Å, none of the Mn3–Mn3 pairs at 2.59 Å, none of the Mn2–Mn2 pairs at 2.75 Å and none of the Mn1–Mn1 pairs at 4.42 Å", "energy_meV_per_magnetic_atom": 0}]}, "ground_state": {"method": "r²SCAN", "program": "our DFT code", "energy_above_hull_meV_per_atom": 18}, "notes_on_the_results": {"notes": ["By their coarse meshes of k-points, the list's energies can be several meV off.", "The crystal's relaxation began in space group I4/mmm with 13 atoms in the primitive cell, and didn't keep that symmetry.", "The magnetic order is undecided, since the runs disagree on how the lowest states rank. One of them has a net moment of 2.2 μB per formula unit, and the values are for another. Spins are opposed in all of the Mn1–Mn2 pairs at 2.50 Å and in all of the Mn1–Mn1 pairs at 2.51 Å.", "This is the lowest state found from 60 collinear starts. The list's distances and energies, per Mn, are from rougher runs with fewer k-points, on the structure relaxed from parallel spins. With the two compared states relaxed and with the full k-points, this state lies 71 meV per Mn below the state that parallel spins led to. The order that is lowest in the list was relaxed too, and ended clearly higher. Some spins of a parallel start turned over by themselves, so there is no relaxed parallel state to compare with. The list leaves out further states, from −9.4 up.", "By our own fit to the orders' energies, the couplings compete. So a non-collinear order, which this search leaves out, may be lower.", "This order ends lower than in the list, after a relaxation that strains the crystal by up to 1.9% and shifts atoms by up to 0.18 Å."]}}